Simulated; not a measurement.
{"formula": "Sn2TaSe6", "space_group": "C2/m", "property": "optical response and colour of a metal", "method": {"name": "r²SCAN+rVV10", "program": "dft", "known_error": "In our tests on 21 metals, its reflectance near 633 nm missed the measured one by 4 percentage points in the median, but by 19 to 28 in copper, TiN and AuAl₂, and in an earlier test by 38 in VN."}, "notes": ["The spectrum is that of independent particles, without local fields or spin–orbit coupling. The free electrons' damping isn't calculated, but taken as 0.1 eV. The transitions between bands are smeared by 0.1 eV, and their lifetimes, which would smooth peaks and dips, are left out.", "A reflectance is a flat surface's at normal incidence, and the colour is that of its mirror reflection in daylight. They and ε are means over polarisations. The film is free-standing and has that mean ε, and the sunlight is AM1.5G. The sphere is far smaller than the wavelength, and a value for a range is a mean over photon energy.", "Local fields would change ε most for light polarised perpendicular to its layers.", "The lowest plasmon is taken as the first energy at which ε₁ rises through zero with an ε₂ under 2, or under 5 if that zero is sharp. The strongest peak of energy loss can lie far higher. Over 8 eV ε₁ often grazes zero, so the plasmon can be many eV wide, and another zero could have counted. Its energy hasn't been tested against measurement."], "values": {"unscreened_plasma_energy_of_free_electrons_eV": 2.13, "least_unscreened_plasma_energy_over_polarisations_eV": 0.43, "polarisation_of_plasmon_and_onset": "in the direction in which the crystal conducts best", "lowest_plasmon_eV": 18.14, "interband_onset_eV": null, "reflectance_percent": {"450 nm": 31, "550 nm": 33, "633 nm": 38, "650 nm": 38}, "permittivity_at_633_nm": {"ε1": 5.5, "ε2": 11}, "interband_ε2": {"0.5 eV": 2.4, "0.75 eV": 3.0, "1 eV": 5.2, "1.25 eV": 8.4, "1.5 eV": 12, "2 eV": 10, "3 eV": 5.9, "5 eV": 11}, "colour_CIELAB": {"L*": 65, "a*": 5, "b*": 3, "C*": 6}, "sunlight_absorbed_by_an_opaque_piece_percent": 64, "daylight_through_a_10_nm_film_percent": 49, "width_of_hyperbolic_range_eV": 0.38, "absorption_of_a_small_sphere_in_water_um2_per_um3": {"400 to 700 nm": 14, "700 to 1350 nm": 4.3}, "mean_interband_ε2_from_800_to_2500_nm": 6.3}, "structure": {"cell": {"a": 16.972, "b": 3.697, "c": 7.62, "beta": 102.41}, "sites": [["Sn", "4i", 0.333, 0, 0.6619], ["Ta", "2a", 0, 0, 0], ["Se", "4i", 0.1557, 0, 0.0694], ["Se", "4i", 0.1681, 0, 0.5939], ["Se", "4i", 0.5009, 0, 0.758]], "relaxed_in": "r²SCAN+rVV10", "starting_structure": "a calculated one from the Alexandria database"}, "ground_state": {"method": "r²SCAN+rVV10", "program": "dft", "energy_above_hull_meV_per_atom": 43, "magnetic_order": "none"}, "notes_on_the_results": {"notes": ["The free electrons' plasma energy is 2.13 eV (3.3 along b, 1.5 at 50° from a and 0.4 at 38° from c). The plasmon is given for light polarised in the direction in which the crystal conducts best. That polarisation's ε₁ first rises through zero at 0.85 eV, but with an ε₂ of 7.7 that is too damped to count as a plasmon. The lowest zero that is sharp, or has little loss, is the plasmon at 18.14 eV.", "Up to 8 eV, the mean ε₂ of the transitions between bands has local peaks of 13 at 1.5 eV and 13 at 5.4 eV. For light polarised in the direction in which the crystal conducts best, the ε₂ of the transitions between bands is already over 1 at 0.3 eV, the lowest energy that is looked at, so no onset is given. A clear window, in which it stays under 1 just above the plasmon, is looked for only where the plasmon lies under 5 eV.", "At 633 nm, by axis, ε is 1.7 + 15i at 49° from c, 5.5 + 12i along b and 9.3 + 4.7i at 37° from a. Depending on the polarisation, the reflectance runs from 28 to 48%, a contrast of 20 points.", "Between 0.5 and 5 eV, a small sphere of it in water absorbs with its most prominent peak at 2.99 eV, where its cross-section for each volume is 20 μm² per μm³ and ε is 1.1 + 5.6i for the polarisation that absorbs most. By 5 eV that cross-section has risen further, to 28. The sphere's plasmon needs ε₁ near −3.5 and a small ε₂.", "From 0.3 eV, the lowest energy that is looked at, to 0.68 eV the crystal is hyperbolic: ε₁ is negative for one polarisation and positive for another, and in both larger in size than ε₂. The loss matters least at 0.40 eV, where ε is −50 + 21i along b and 8.2 + 1.0i at 38° from c. Its upper end is set by the negative ε₁, and just beyond it ε is −7.5 + 7.6i along b."]}, "run_times": {"this_property": ["r²SCAN+rVV10 single point with independent-particle optics (9 atoms, 288 k-points, 144-point k-mesh for the optics, 140 bands, k·p interpolation between the k-points): 48 s on 16 vCPUs (AMD EPYC)."]}}